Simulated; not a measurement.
{"formula": "Ti6GeSb2", "space_group": "P-62m", "property": "orbital make-up of the electronic states", "method": {"name": "r²SCAN, with Löwdin's projections of the states", "program": "our DFT code", "known_error": "In our tests on 61 crystals, our DFT code and VASP agreed within 0.05 eV on a centre and 1 point on a share nine times in ten, but another choice of orbitals often changes a share by 10 to 60% of itself, and typically moves a centre by 0.1 eV, or by 0.3 for an early metal's d and 0.7 for a metal's p."}, "notes": ["Our DFT code projects the states on free atoms' orbitals, made orthogonal by Löwdin's method, and our own script averages over energy, so counts and shares are approximate.", "A shell's centre is the mean energy of the middle 80% of its filled states, over all its element's atoms, and its marks are the means around their 10% and 90% points. Its count includes its share of the bonds, so a formally empty shell has one too.", "Energies are from the Fermi level, and states are counted down to −17 eV. A shell may have gaps between its marks, so its centre is a mean and needn't be a level. Weight in a distant band can pull a mark far out, and the centre too.", "Densities of states are of both spins, and are converged to about 5%, except beside narrow peaks and in dips. Those at the Fermi level are averaged over about 0.1 eV, so beside a steep edge they take in its tail.", "The rest of the states lies in shells that aren't named, such as most elements' outer s, or in no orbital, as between the atoms. Most metals' empty p shells aren't projected on, so their neighbours' counts and shares take in part of that weight.", "These states are calculated without spin–orbit coupling, which would split Sb 5p."], "structure": {"cell": {"a": 7.076, "c": 3.731}, "sites": [["Ti", "3f", 0.3925, 0, 0], ["Ti", "3g", 0.7592, 0, 0.5], ["Ge", "1a", 0, 0, 0], ["Sb", "2d", "1/3", "2/3", 0.5]], "relaxed_in": "r²SCAN", "starting_structure": "a calculated one from the Open Quantum Materials Database"}, "values": {"filled_shells": {"Ti 3d": {"electrons_per_atom": 3.0, "centre_eV": -1.7, "lower_mark_eV": -4.6, "upper_mark_eV": -0.5}, "Ge 4s": {"electrons_per_atom": 1.3, "centre_eV": -9.61, "lower_mark_eV": -10.0, "upper_mark_eV": -8.0}, "Ge 4p": {"electrons_per_atom": 3.3, "centre_eV": -3.41, "lower_mark_eV": -5.1, "upper_mark_eV": -2.4}, "Sb 5s": {"electrons_per_atom": 1.5, "centre_eV": -10.66, "lower_mark_eV": -11.4, "upper_mark_eV": -8.5}, "Sb 5p": {"electrons_per_atom": 3.8, "centre_eV": -4.02, "lower_mark_eV": -5.6, "upper_mark_eV": -2.4}}, "states_at_the_fermi_level_per_eV_per_atom": 0.37, "mean_states_per_eV_per_atom_in_ranges_from_the_fermi_level": {"−1.5 to 0 eV": 0.99, "−0.3 to 0 eV": 0.3, "0 to 0.3 eV": 1.44, "0 to 1.5 eV": 1.16}, "shares_at_the_fermi_level_percent": {"Ti 3d": 92, "Sb 5p": 2, "Ge 4p": 1, "the rest": 5}, "states_at_the_fermi_level_per_eV_per_atom_of_its_element": {"Ti 3d": 0.51, "Ge 4s": 0.003, "Ge 4p": 0.036, "Sb 5s": 0.002, "Sb 5p": 0.036}}, "ground_state": {"method": "r²SCAN", "program": "our DFT code", "energy_above_hull_meV_per_atom": 0, "magnetic_order": "none"}, "notes_on_the_results": {"notes": ["Within 1.5 eV of the Fermi level the density of states, per eV and atom and averaged over about 0.1 eV, is highest (2.22) at +0.25 eV. It stays above half of that from +0.12 to +0.42 eV. Within 1.5 eV of the Fermi level it is lowest (0.30) at −0.25 eV."]}, "run_times": {"this_property": ["Our DFT code, r²SCAN single point with density of states (9 atoms, 360 k-points, 2,178-point k-mesh for the density of states): 23 s on 16 vCPUs (AMD EPYC)."]}}